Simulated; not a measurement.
{"formula": "Ba2PbSbAs", "space_group": "P2_1/m", "property": "electric field gradients and quadrupole couplings", "method": {"name": "r²SCAN+rVV10", "program": "dft", "known_error": "In our tests on 74 crystals, 83 quadrupole couplings of various elements lay typically 10% from the measured ones, and within 25% four times in five, though small ones can be far off."}, "notes": ["The gradients are for atoms at rest. Vzz is the tensor's principal value of largest size. A coupling is the size of eQVzz/h, for the isotope's tabulated quadrupole moment Q (Stone, IAEA, INDC(NDS)-0833, 2021). A site's number counts its element's sites in the structure's order.", "Spin–orbit coupling is left out, which can move the gradients at and beside Pb and Sb. In our tests it moved some heavy elements' by next to nothing, and Bi's in Bi₂Se₃ by over half.", "We haven't compared a gradient at Pb with measurement, so the known error doesn't cover it.", "The remaining notes are on the crystal's structure and ground state.", "Without spin–orbit coupling, the gap in r²SCAN+rVV10 of a compound of Pb, Bi or Po can be far wider than the real one, as it is in PbTe and Bi₂Te₃."], "structure": {"cell": {"a": 7.388, "b": 4.708, "c": 11.663, "beta": 106.28}, "sites": [["Ba", "2e", 0.1755, 0.25, 0.3787], ["Ba", "2e", 0.7745, 0.25, 0.0214], ["Pb", "2e", 0.335, 0.25, 0.7726], ["Sb", "2e", 0.682, 0.25, 0.3867], ["As", "2e", 0.9783, 0.25, 0.8209]], "relaxed_in": "r²SCAN+rVV10", "starting_structure": "a calculated one from the Alexandria database"}, "values": {"sites": {"Ba1": {"Vzz_1e21_V_per_m2": 2.96, "asymmetry": 0.36, "isotope": "137Ba", "quadrupole_coupling_size_MHz": 16.9, "highest_NQR_line_MHz": 8.63}, "Ba2": {"Vzz_1e21_V_per_m2": -3.74, "asymmetry": 0.56, "isotope": "137Ba", "quadrupole_coupling_size_MHz": 21.3, "highest_NQR_line_MHz": 11.2}, "Pb": {"Vzz_1e21_V_per_m2": -18.1, "asymmetry": 0.49}, "Sb": {"Vzz_1e21_V_per_m2": -32.7, "asymmetry": 0.49, "isotope": "121Sb", "quadrupole_coupling_size_MHz": 429, "highest_NQR_line_MHz": 123}, "As": {"Vzz_1e21_V_per_m2": 16.4, "asymmetry": 0.14, "Vzz_axis": "towards a neighbouring Pb", "isotope": "75As", "quadrupole_coupling_size_MHz": 123, "highest_NQR_line_MHz": 61.7}}}, "ground_state": {"method": "r²SCAN+rVV10", "program": "dft", "energy_above_hull_meV_per_atom": 70, "magnetic_order": "none"}, "notes_on_the_results": {"notes": ["By Löwdin's projections, As's p orbital along the axis of Vzz holds 1.13 electrons, and the two across it 1.39 each on average. These counts move charge from anions to cations, so they compare only between sites with like neighbours, and to about 0.03 electron. In our tests such counts followed large changes of a gradient, but not always those of about 10%."]}, "run_times": {"this_property": ["r²SCAN+rVV10 single point with electric field gradients (10 atoms, 100 k-points): 11 s on 16 vCPUs (Intel Xeon).", "r²SCAN+rVV10 single point (10 atoms, 100 k-points): 21 s on 16 vCPUs (Intel Xeon).", "Together these used 8.5 vCPU-minutes."]}}